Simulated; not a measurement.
{"formula": "SrAg2SnSe3S", "space_group": "P1", "property": "dielectric response", "method": {"name": "r²SCAN perturbation theory for the field, and r²SCAN+rVV10 finite displacements for the vibrations, at 0 K", "program": "dft", "known_error": "In our tests against measurements, in r²SCAN, electronic permittivities over 5, in transition metals' compounds, were typically 16% too high (12 crystals), and static ones under 20 in those compounds were 13% off (10, mostly measured at room temperature)."}, "notes": ["The indices and the reflectance, at normal incidence, hold well below the gap and above the vibrations, and the polarisability is by Clausius and Mossotti's relation. A single permittivity is a mean over directions, and the single index and the reflectance follow from the mean electronic permittivity. The principal indices are listed lowest first, and the birefringence is their spread.", "Tensors have x along a and y in the plane of a and b, and a Born tensor is that of the atom at its site's listed position, with a row for each direction of the field. An element's sites are numbered in the structure's order.", "The listed frequencies are harmonic, at Γ and transverse, with each degenerate set given once. Stability away from Γ wasn't calculated.", "The static permittivity is for a cell that keeps its shape, so it leaves out any part from a piezoelectric strain.", "The values leave out spin–orbit coupling.", "The remaining notes are on the crystal's structure and ground state.", "r²SCAN+rVV10 puts Cu's and Ag's filled d levels too high, so such a compound's gap is typically 0.6 to 1.1 eV too narrow, and can close."], "caution": "Some of these results are doubtful; see the notes after them.", "values": {"static_permittivity": 14.7, "electronic_permittivity": 7.3, "ionic_permittivity": 7.44, "refractive_index": 2.7, "principal_refractive_indices": [2.489, 2.746, 2.857], "birefringence": 0.368, "reflectance_below_the_gap": 0.211, "electronic_polarisability_Å3_per_formula_unit": 33.3, "static_permittivity_tensor": [[13.5, 1.0, 2.7], [1.0, 14.5, -0.4], [2.7, -0.4, 16.2]], "electronic_permittivity_tensor": [[7.14, 0.62, 0.54], [0.62, 7.78, -0.4], [0.54, -0.4, 6.97]], "born_charges_e": [{"site": "Ag1", "mean": 1.16, "tensor": [[1.21, 0.29, 0.28], [0.2, 1.25, -0.13], [0.36, -0.08, 1.01]]}, {"site": "Ag2", "mean": 1.07, "tensor": [[0.99, 0.11, 0.34], [0.27, 1.27, -0.31], [0.28, -0.38, 0.95]]}, {"site": "Sr", "mean": 2.75, "tensor": [[2.79, -0.23, -0.07], [-0.22, 2.59, -0.02], [-0.08, -0.02, 2.86]]}, {"site": "Sn", "mean": 3.02, "tensor": [[2.92, 0.15, -0.24], [0.13, 3.22, 0.16], [-0.22, 0.12, 2.91]]}, {"site": "Se1", "mean": -1.92, "tensor": [[-1.7, -0.07, 0.14], [0.19, -2.32, 0.41], [0.08, 0.3, -1.75]]}, {"site": "Se2", "mean": -1.92, "tensor": [[-1.43, -0.07, 0.15], [-0.04, -2.29, 0.39], [0.04, 0.19, -2.05]]}, {"site": "Se3", "mean": -1.99, "tensor": [[-2.1, -0.22, -0.3], [-0.32, -1.74, -0.3], [-0.17, -0.03, -2.13]]}, {"site": "S", "mean": -2.16, "tensor": [[-2.69, 0.04, -0.31], [-0.21, -1.98, -0.2], [-0.28, -0.11, -1.81]]}], "infrared_active_frequencies_cm-1": [40, 42, 47, 55, 65, 72, 80, 91, 100, 102, 108, 116, 136, 142, 160, 194, 207, 231, 239, 252, 340], "permittivity_that_each_adds": [0.47, 0.18, 0.09, 0.82, 1.22, 0.01, 0.77, 0.44, 0.15, 0.4, 0.33, 0.54, 0.85, 0.04, 0.08, 0.22, 0.01, 0.46, 0.16, 0.0, 0.19], "other_optical_frequencies_cm-1": [], "highest_polar_longitudinal_frequency_cm-1": 354}, "structure": {"cell": {"a": 6.435, "b": 6.463, "c": 6.484, "alpha": 104.26, "beta": 111.33, "gamma": 113.18}, "sites": [["Ag", "1a", 0, 0, 0], ["Ag", "1a", 0.0037, 0.6145, 0.647], ["Sr", "1a", 0.5048, 0.8215, 0.3325], ["Sn", "1a", 0.4916, 0.3194, 0.8288], ["Se", "1a", 0.4995, 0.9376, 0.854], ["Se", "1a", 0.5004, 0.3449, 0.4483], ["Se", "1a", 0.9067, 0.7069, 0.2103], ["S", "1a", 0.1046, 0.2967, 0.8168]], "relaxed_in": "r²SCAN+rVV10", "starting_structure": "a calculated one from the Open Quantum Materials Database"}, "ground_state": {"method": "r²SCAN+rVV10", "program": "dft", "energy_above_hull_meV_per_atom": 19, "magnetic_order": "none"}, "notes_on_the_results": {"notes": ["The least direct gap is only 0.66 eV in r²SCAN+rVV10, whose gaps are usually too narrow, so the electronic permittivity and the figures that grow with it may be too large. In our tests r²SCAN's ε∞ was 7% above measurement in GaAs, but 29% in Cu₂O, whose band edge has d states.", "Of the 7.44 that the ions add to the mean permittivity, 1.22 comes from the vibration at 65 cm⁻¹ (kinetic energy 46% Sr, 24% Sn and 23% Se), 0.85 from that at 136 cm⁻¹ (48% S, 28% Se and 13% Sn) and 0.82 from that at 55 cm⁻¹ (50% Ag, 21% Sr, 14% Se and 13% Sn). The lowest vibration that adds 0.1 or more is at 40 cm⁻¹ (55% Ag, 24% Se and 15% Sr), and adds 0.47. The polar vibrations' mean frequency, weighted by what each adds and taken over inverse squares, is 74 cm⁻¹.", "The lowest optical vibration's kinetic energy is 55% Ag, 24% Se and 15% Sr, and the highest one's 82% S and 17% Sn.", "With so narrow a gap the electronic permittivity can be far off."]}, "run_times": {"this_property": ["r²SCAN+rVV10 finite-difference Γ-point phonons with their ground state (8 atoms, 6×6×6 k-mesh): 10 min on 16 vCPUs (Intel Xeon).", "r²SCAN DFPT permittivity and Born charges with their ground state (8 atoms, 6×6×6 k-mesh, further k-points of its own for the field's response): 3.5 min on 16 vCPUs (Intel Xeon).", "Together these used 3.6 vCPU-hours."]}}